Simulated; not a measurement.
{"formula": "S", "space_group": "R-3", "property": "sound speeds, the Debye temperature, and rough estimates of the thermal conductivity", "method": {"name": "Christoffel's equation for sound, starting from the crystal as relaxed in PBE", "program": "dft", "run_in": "PBE", "by_quantity": ["Debye temperature, longitudinal speed of sound, transverse speed of sound: PBE, from the elastic constants"], "in_general": "The elastic constants, from strained cells in the ground state's own method, give the speeds and the Debye temperature. Cahill's model gives the conductivity of a glass, and Slack's formula a rough one for the crystal, with no scattering calculated and the anharmonicity guessed from Poisson's ratio. In our test on 51 measured crystals, with r²SCAN's elastic constants, Slack's was typically off by a factor of 2.6, either way. The ground state's own program gives the stresses. Our own scripts fit the elastic constants to them, and apply the published formulas."}, "caution": "Some of these results are doubtful; see the notes after them.", "values": {"longitudinal_sound_speed_of_a_polycrystal_in_km/s": 1.31, "shear_sound_speed_of_a_polycrystal_in_km/s": 0.8, "Debye_mean_of_the_sound_speeds_in_km/s": 0.8, "highest_sound_speed_in_any_direction_in_km/s": 1.78, "lowest_sound_speed_in_any_direction_in_km/s": 0.56, "acoustic_impedance_of_a_polycrystal_in_MRayl": 2.1, "Debye_temperature_from_the_elastic_constants_in_K": 74, "least_lattice_thermal_conductivity_at_300_K_by_Cahill's_model_in_W/(m_K)": 0.16, "lattice_thermal_conductivity_at_300_K_by_Slack's_formula_in_W/(m_K)": 0.1}, "structure": {"cell": {"a": 10.996, "c": 5.722}, "sites": [["S", "18f", 0.0421, 0.188, 0.0782]], "relaxed_in": "PBE", "starting_structure": "a measured one from the Crystallography Open Database"}, "notes_on_the_results": {"notes": ["Sound, from the elastic constants by the DFT code's PBE: in a polycrystal 1.31 km/s lengthwise and 0.80 in shear, from a bulk modulus of 1.4 GPa, a shear modulus of 1.0 GPa and a density of 1.60 g/cm³. Its acoustic impedance is 2.1 MRayl.", "The three waves' speeds in km/s are 1.75, 1.18 and 0.61 along a; 0.82, 0.69 and 0.69 along c. Over all directions they range from 0.56 to 1.78.", "Debye temperature: 74 K, from a mean speed of 0.80 km/s, which is over the single crystal's directions and weights the slowest waves most.", "Cahill's model gives 0.16 W/(m K) at 300 K for the conductivity that its lattice would have as a glass, which is roughly the least that it could have.", "Slack's formula gives 0.077 W/(m K) at 300 K, for 6 atoms in the primitive cell and a Grüneisen parameter of 1.33, which is only guessed from Poisson's ratio, 0.21. No scattering of phonons was calculated. That is under the value for a glass, so one of the two estimates has failed here.", "Its strongest bonds join up in one direction at most, so the forces between its chains, molecules, ions or lone atoms set most of its speeds. Vibrations, which are left out, would soften those forces. Cahill's model counts every atom, and so can be too high for a crystal of stiff molecules. PBE has no long-range dispersion forces, so any speed that rests on contacts between neutral layers, chains or molecules is unsure."], "on_the_method": {"caveats": ["Its strongest bonds join up in one direction at most, so the forces between its chains, molecules, ions or lone atoms set most of its speeds. Vibrations, which are left out, would soften those forces. Cahill's model counts every atom, and so can be too high for a crystal of stiff molecules. PBE has no long-range dispersion forces, so any speed that rests on contacts between neutral layers, chains or molecules is unsure.", "Its layers, chains or molecules are all but unbound in this functional, so its volume probably depends on where the relaxation stopped."]}}, "run_times": {"this_calculation": ["PBE relaxation in a fixed cell for the elastic constants, 4 runs (6 atoms, 5×5×5 k-mesh): from 5 s (7 steps) to 6 s (5 steps) on 16 vCPUs (AMD EPYC), summing to 22 s.", "PBE relaxation in a fixed cell for the elastic constants (6 atoms, 5×5×5 k-mesh, 1 step): 4 s on 4 vCPUs (Intel Xeon).", "Together these used 6.1 vCPU-minutes."]}}